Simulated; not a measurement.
{"formula": "HfZrTiNi2Pd2As4", "space_group": "Pm", "property": "orbital make-up of the electronic states", "method": {"name": "r²SCAN, with Löwdin's projections of the states", "program": "our DFT code", "known_error": "In our tests on 61 crystals, our DFT code and VASP agreed within 0.05 eV on a centre and 1 point on a share nine times in ten, but another choice of orbitals often changes a share by 10 to 60% of itself, and typically moves a centre by 0.1 eV, or by 0.3 for an early metal's d and 0.7 for a metal's p."}, "notes": ["Our DFT code projects the states on free atoms' orbitals, made orthogonal by Löwdin's method, and our own script averages over energy, so counts and shares are approximate.", "A shell's centre is the mean energy of the middle 80% of its filled states, over all its element's atoms, and its marks are the means around their 10% and 90% points. Its count includes its share of the bonds, so a formally empty shell has one too.", "Energies are from the Fermi level, and states are counted down to −12 eV, or −17 for Hf 5d, Zr 4d, Ti 3d, As 4s and As 4p. A shell may have gaps between its marks, so its centre is a mean and needn't be a level. Weight in a distant band can pull a mark far out, and the centre too.", "Densities of states are of both spins, and are converged to about 5%, except beside narrow peaks and in dips. Those at the Fermi level are averaged over about 0.1 eV, so beside a steep edge they take in its tail.", "The rest of the states lies in shells that aren't named, such as most elements' outer s, or in no orbital, as between the atoms. Most metals' empty p shells aren't projected on, so their neighbours' counts and shares take in part of that weight.", "These states are calculated without spin–orbit coupling, which would split Hf 5d."], "values": {"filled_shells": {"Hf 5d": {"electrons_per_atom": 3.1, "centre_eV": -3.37, "lower_mark_eV": null, "upper_mark_eV": -0.8}, "Zr 4d": {"electrons_per_atom": 3.1, "centre_eV": -2.99, "lower_mark_eV": -7.9, "upper_mark_eV": -0.7}, "Ti 3d": {"electrons_per_atom": 2.9, "centre_eV": -2.35, "lower_mark_eV": -6.0, "upper_mark_eV": -0.6}, "Ni 3d": {"electrons_per_atom": 8.9, "centre_eV": -2.42, "lower_mark_eV": -4.3, "upper_mark_eV": -1.1}, "Pd 4d": {"electrons_per_atom": 9.2, "centre_eV": -3.7, "lower_mark_eV": -5.5, "upper_mark_eV": -1.7}, "As 4s": {"electrons_per_atom": 1.6, "centre_eV": -12.22, "lower_mark_eV": -13.1, "upper_mark_eV": -8.0}, "As 4p": {"electrons_per_atom": 3.8, "centre_eV": -4.36, "lower_mark_eV": -6.5, "upper_mark_eV": -1.3}}, "states_at_the_fermi_level_per_eV_per_atom": 0.15, "mean_states_per_eV_per_atom_in_ranges_from_the_fermi_level": {"−1.5 to 0 eV": 0.55, "−0.3 to 0 eV": 0.18, "0 to 0.3 eV": 0.42, "0 to 1.5 eV": 0.64}, "shares_at_the_fermi_level_percent": {"Ti 3d": 22, "Ni 3d": 20, "Zr 4d": 18, "As 4p": 14, "Hf 5d": 12, "Pd 4d": 8, "As 4s": 1, "the rest": 5}, "states_at_the_fermi_level_per_eV_per_atom_of_its_element": {"Hf 5d": 0.2, "Zr 4d": 0.29, "Ti 3d": 0.36, "Ni 3d": 0.17, "Pd 4d": 0.062, "As 4s": 0.004, "As 4p": 0.058}}, "structure": {"cell": {"a": 6.578, "b": 3.8, "c": 7.32, "beta": 90.67}, "sites": [["Hf", "1a", 0, 0, 0], ["Zr", "1a", 0.4919, 0, 0.8607], ["Ti", "1b", 0.9324, 0.5, 0.3828], ["Ni", "1a", 0.0799, 0, 0.6328], ["Ni", "1b", 0.8419, 0.5, 0.745], ["Pd", "1a", 0.6014, 0, 0.2555], ["Pd", "1b", 0.3027, 0.5, 0.1277], ["As", "1a", 0.2019, 0, 0.3351], ["As", "1a", 0.7195, 0, 0.5722], ["As", "1b", 0.2091, 0.5, 0.7797], ["As", "1b", 0.7174, 0.5, 0.0556]], "relaxed_in": "r²SCAN", "starting_structure": "a calculated one from the Open Quantum Materials Database"}, "ground_state": {"method": "r²SCAN", "program": "our DFT code", "energy_above_hull_meV_per_atom": 25, "magnetic_order": "none"}, "notes_on_the_results": {"notes": ["Part of Hf 5d lies far down, among the s bands, which pull its lower mark down to −8.7 eV, so that isn't given as a value.", "Within 1.5 eV of the Fermi level the density of states, per eV and atom and averaged over about 0.1 eV, is highest (1.05) at −0.75 eV. Within 1.5 eV of the Fermi level it is lowest (0.15) at −0.05 eV."]}, "run_times": {"this_property": ["Our DFT code, r²SCAN single point with density of states (11 atoms, 270 k-points, 1,530-point k-mesh for the density of states): 2.9 min on 16 vCPUs (Intel Xeon)."]}}